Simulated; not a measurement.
{"formula": "Cs2RbMgI5", "space_group": "Immm", "property": "relaxed structure and formation energy", "method": {"name": "r²SCAN+rVV10", "program": "our DFT code"}, "notes": ["A learned potential took the relaxation's first steps, and DFT finished it. No distortion of lower symmetry was looked for, except any that an order of spins or orbitals brings, so the crystal may be unstable against one.", "The values with spin–orbit coupling rest on a further run, with no atom moved. All the others leave it out. In our tests on six compounds, our DFT code and VASP differed by 0.01 eV per atom on average in the coupling's effect on the formation energy.", "The hull is built from a list of measured and predicted phases of these elements, in the same method. Most of those were relaxed by a learned potential and then loosely by DFT, which in a few left the potential's cell as it was.", "A label such as I1 counts that element's sites, in the structure's order.", "The formation energy is relative to bcc Cs, bcc Rb, hcp Mg and solid I₂.", "Our list of phases has no other structure of this formula, so none was compared.", "The gap of a halide in r²SCAN+rVV10 is typically 25 to 35% too narrow, by our tests.", "With spin–orbit coupling a gap in r²SCAN+rVV10 is usually too narrow, so it needn't be nearer the real one than the gap without."], "structure": {"cell": {"a": 5.655, "b": 8.423, "c": 17.878}, "sites": [["Cs", "4i", 0, 0, 0.2925], ["Rb", "2b", 0, 0.5, 0.5], ["Mg", "2d", 0.5, 0, 0.5], ["I", "2c", 0.5, 0.5, 0], ["I", "8l", 0, 0.2492, 0.116]], "relaxed_in": "r²SCAN+rVV10", "before_relaxation": {"source": "a calculated one from the Alexandria database", "space_group": "Immm", "cell": {"a": 5.818, "b": 8.576, "c": 18.167}, "sites": [["Cs", "4i", 0, 0, 0.2936], ["Rb", "2b", 0, 0.5, 0.5], ["Mg", "2d", 0.5, 0, 0.5], ["I", "2c", 0.5, 0.5, 0], ["I", "8l", 0, 0.2527, 0.1157]]}}, "values": {"formation_energy_eV_per_atom": -1.542, "energy_above_hull_meV_per_atom": 60, "cohesive_energy_eV_per_atom": 2.82, "band_gap_eV": 3.62, "gap_is_direct": true, "least_direct_gap_eV": 3.62, "density_g_per_cm3": 3.94, "volume_Å3_per_atom": 47.31, "magnetic_order": "none", "formation_energy_with_spin_orbit_eV_per_atom": -1.527, "band_gap_with_spin_orbit_eV": 3.5, "least_direct_gap_with_spin_orbit_eV": 3.5, "dimensions_of_bonding": 3, "is_polar": false, "nearest_neighbours_Å": {"Mg–I": 2.83, "Cs–I": 3.71, "Rb–I": 4.09}, "neighbours": {"Cs": "7 I (1 at 3.71, 2 at 3.79 and 4 at 3.89 Å)", "Rb": "10 I (8 at 4.09 and 2 at 4.21 Å)", "Mg": "6 I (2 at 2.83 and 4 at 2.96 Å) [MgI₆ octahedron]", "I1": "2 Mg at 2.83 Å (180° apart), 2 Cs at 3.71 Å and 2 Rb at 4.21 Å", "I2": "1 Mg at 2.96 Å, 3 Cs (1 at 3.79 and 2 at 3.89 Å) and 2 Rb at 4.09 Å"}, "lowest_mixture_of_other_formulas": [{"formula": "CsMgI3", "space_group": "P6_3/mmc", "share_of_atoms": 0.556, "formation_energy_eV_per_atom": -1.478, "structure_is_from": "the Materials Project"}, {"formula": "CsI", "space_group": "Pm-3m", "share_of_atoms": 0.222, "formation_energy_eV_per_atom": -1.802, "structure_is_from": "the Materials Project"}, {"formula": "RbI", "space_group": "Fm-3m", "share_of_atoms": 0.222, "formation_energy_eV_per_atom": -1.71, "structure_is_from": "the Materials Project"}], "energy_above_that_mixture_meV_per_atom": 60}, "notes_on_the_results": {"notes": ["Through its 6 I, Mg shares corners with 2 Mg (Mg–I–Mg 180°). That count leaves out Cs and Rb.", "No moments survive from a start with parallel spins.", "The band gap is direct, at Γ. The valence bands are as high at the zone-boundary point k = (0, 0, 1), to within 0.01 eV. Here k is in the reciprocal axes of the conventional cell."], "on_the_method": {"known_error": "On compounds with a large volume per atom in our tests, it missed measured formation enthalpies by 0.06 eV per atom and volumes by 1.7% on average. Its competing phases and elements may have used any of our builds. Put on one zero, their energies agreed within 0.13 meV per atom in nine of ten, but about one magnetic run in fifty ended in another state."}}, "run_times": {"relaxation_and_ground_state": ["The learned potential PET-MAD, first guess at the structure, which DFT may not use (9 atoms): 14 s on 4 vCPUs (Intel Xeon).", "Our DFT code, r²SCAN+rVV10 single point, 2 runs (9 atoms): 11 s (16 k-points) and 23 s (24 k-points, spin-polarised) on 4 vCPUs (Intel Xeon).", "Our DFT code, r²SCAN+rVV10 relaxation (9 atoms, 24 k-points, 5 steps): 24 s on 4 vCPUs (Intel Xeon).", "Our DFT code, r²SCAN+rVV10 relaxation (9 atoms, 120 k-points, 2 steps): 10 s on 16 vCPUs (Intel Xeon).", "Our DFT code, r²SCAN+rVV10 single point with band energies (9 atoms, 24 k-points, bands at 58 k-points): 10 s on 16 vCPUs (Intel Xeon).", "Our DFT code, r²SCAN+rVV10 single point with band energies (9 atoms, 24 k-points, bands at 16 k-points): 19 s on 4 vCPUs (Intel Xeon).", "Our DFT code, r²SCAN+rVV10+SOC single point with band energies, 2 runs (9 atoms, 16 k-points): 6 s (bands at 10 k-points) and 17 s (with a search for the band edges over many further k-points) on 16 vCPUs.", "Together these used 18 vCPU-minutes."]}}